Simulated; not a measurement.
{"subject": "Segregation of S in place of Sc to the Σ5 (210)[001] symmetric tilt boundary of Al3Sc (L12)", "series": ["Guests in place of Sc at the Σ5 (210)[001] symmetric tilt boundary of Al3Sc (L12), in which the guest changes", "S in place of Sc at the grain boundaries of Al3Sc (L12), in which the boundary changes"], "method": "Plane-wave PAW r²SCAN, at a cutoff of 330 eV, with no spin–orbit coupling, zero-point energy or entropy. The periodic cell has 168 sites and one guest for every 1.12 nm² of the boundary, 9.1 Å from its images. Its size is fixed, and its second boundary, whose atoms are held, is 13.2 Å away. The learned potential PET-MAD proposed forms at the boundary from 23 starts. r²SCAN relaxed 4 of those forms, mostly the likeliest to be lowest. The perfect crystal, in a cell of 108 sites, was searched likewise. Throughout, the perfect crystal included, the guest replaces one Sc atom. It may prefer another sort of site, which isn't compared here. A guest beside a vacancy wasn't tried, and a large one may lie lower there. Relaxations ran to 0.015 eV/Å, looser than the program's default, on 3 k-points with a Gaussian smearing of 0.25 eV. Each energy is a single point on 18 k-points, at a smearing of 0.15 eV, with a search for lower electronic states, extrapolated to no smearing. In those the program solves a few k-points and interpolates to the rest, which isn't its default, and the search's trials take a coarser mesh. The other cells' meshes are about as dense. The other methods are such single points on r²SCAN's lowest structures, scaled to their own volume of Al3Sc: PBEsol (300 eV, lengths × 0.9961) and RPBE (300 eV, lengths × 1.0128). Neighbours are an element's atoms up to 1.25 times as far as its nearest. A Bader charge is left out where the program warned that the basins are ill-defined. A segregation energy is a form's energy less that of the guest's lowest form in the perfect crystal, so a negative one means that the boundary binds it. Whether the guest would dissolve or precipitate isn't tested.", "known_errors": "In our tests on 6 cases in conducting compounds, twice the area moved the lowest segregation energy by 0.03 eV on average (3% of the mean size, and at most 0.05 eV), and the change in the work of separation by 0.02 eV on average (2% of the mean size, and at most 0.03 eV). Harder searches on other potentials found a form over 0.05 eV lower, in the bulk or at the boundary, in 1 of 20 random cases, and on the faces in 1 of 20. The wider cells were of NiAl, RuAl and TiN, the searches were in those, ZrN and TaN, and neither had a silicide or an antisite.", "lab_check": "Too few measurements could be compared to pass or fail our segregation energies in conducting compounds. Against the only one, a loosely measured free energy in NiAl, r²SCAN bound the guest too strongly, by 438% of the measured size.", "clean_boundary": {"method": "r²SCAN", "crystal": "L12", "sigma": 5, "disorientation_deg": 36.87, "energy_J_m2": 0.9, "excess_volume_A": 0.41, "work_of_separation_J_m2": 2.28, "roomiest_hole_radius_A": 2.34, "roomiest_hole_radius_in_the_bulk_A": 2.04, "repeat_in_coincidence_cells": 1, "found_by": "A search of 1,721 trials on interatomic potentials, ranked by the learned PET-MAD, varied the grains' slide, the boundary's number of atoms and its repeat, at the crystal's composition. r²SCAN relaxed the lowest candidates, and this is the lowest of those that ended soundly, or the simplest that ties with it. Another form lies within 3% of its energy."}, "in_the_perfect_crystal": [{"form": "in place of Sc", "r²SCAN": {"site_without_the_guest": {"neighbours": "12 Al at a mean 2.89 Å", "Voronoi_volume_A3": 17.1}, "guest_off_that_site_A": 1.25, "guest_to_neighbours_A": {"Al": [2.34, 2.35, 2.35, 2.35], "Sc": [2.81]}, "guest_Voronoi_volume_A3": 16.5, "largest_move_of_the_host_A": 0.17, "guest_Bader_charge_e": -2.08}}], "at_the_boundary": [{"form": "off its site, 1.3 Å from the plane, with one Sc site (the tightest) left empty 1.8 Å away", "such_places_per_nm2": 5.36, "r²SCAN": {"site_without_the_guest": {"neighbours": "11 Al at a mean 2.89 Å", "Voronoi_volume_A3": 18.4}, "guest_off_that_site_A": 1.79, "guest_to_neighbours_A": {"Al": [2.53, 2.54, 2.58, 2.58, 2.73, 2.73], "Sc": [2.77, 2.78]}, "guest_Voronoi_volume_A3": 17.2, "largest_move_of_the_host_A": 0.15, "guest_Bader_charge_e": -1.8, "segregation_energy_eV": -1.31}}, {"form": "off its site, 0.3 Å from the plane, with one Sc site (the roomiest) left empty 1.9 Å away", "such_places_per_nm2": 5.36, "r²SCAN": {"site_without_the_guest": {"neighbours": "13 Al at a mean 3.08 Å and 7 Sc at a mean 4.34 Å", "Voronoi_volume_A3": 20.7}, "guest_off_that_site_A": 1.93, "guest_to_neighbours_A": {"Al": [2.52, 2.53, 2.62, 2.71, 2.71], "Sc": [2.69, 2.8]}, "guest_Voronoi_volume_A3": 18.6, "largest_move_of_the_host_A": 0.39, "segregation_energy_eV": -1.17}}], "lowest_form": {"segregation_energy_eV": {"r²SCAN": -1.31, "PBEsol": -1.28, "RPBE": -1.16}, "agreement": "The methods agree on the sign. In r²SCAN, PBEsol and RPBE the boundary binds the guest. They span 0.15 eV, or 11% of the largest."}, "cohesion": {"method": "The cell is parted at the weakest cut that was found for the clean boundary (others may be as weak) by 13 Å of vacuum, with a dipole correction, and relaxed. The change in the work of separation is the guest's energy on the faces less that in its lowest form at the boundary (Rice and Wang's measure), so a positive one strengthens it and a negative one embrittles it. This is ideal brittle parting, with no plasticity, and it matters only as far as the guest gathers there. r²SCAN relaxed 5 of the potential's forms on the faces.", "lab_check": "Too few measurements could be compared to pass or fail our changes to cohesion in conducting compounds. r²SCAN had the right sign for 0 of 2 guests that mechanical tests find to strengthen NiAl's boundaries, or for 2 of 2 with the guest left where the cut finds it. No other compound was checked.", "with_the_guest_in_its_lowest_form_on_or_just_under_either_face": {"form": "0.5 Å beyond the outermost plane of a face that ends in Al, with one Sc site left empty 2.5 Å away", "r²SCAN": {"site_without_the_guest": {"neighbours": "8 Al at a mean 2.91 Å"}, "guest_off_that_site_A": 2.51, "guest_to_neighbours_A": {"Al": [2.33, 2.43], "Sc": [2.51]}, "largest_move_of_the_host_A": 0.41, "guest_Bader_charge_e": -1.5, "change_in_work_function_eV": 0.2, "segregation_energy_eV": -3.25}, "change_in_work_of_separation_eV_per_guest": {"r²SCAN": -1.94, "PBEsol": -1.59, "RPBE": -1.8}, "at_this_coverage": {"r²SCAN": {"J_m2": -0.28, "percent_of_the_clean_work": -12.2}}, "agreement": "The methods agree on the sign. In r²SCAN, PBEsol and RPBE it lowers the work of separation of the boundary. They span 0.35 eV, or 18% of the largest."}, "with_the_guest_left_where_that_cut_finds_it": {"form": "0.4 Å beneath the outermost plane of a face that ends in Al, though open to the vacuum, with one Sc site left empty 2.4 Å away", "r²SCAN": {"site_without_the_guest": {"neighbours": "11 Al at a mean 2.88 Å", "Voronoi_volume_A3": 18.4}, "guest_off_that_site_A": 2.43, "guest_to_neighbours_A": {"Al": [2.53, 2.54, 2.64, 2.65], "Sc": [2.78]}, "largest_move_of_the_host_A": 0.25, "guest_Bader_charge_e": -1.61, "change_in_work_function_eV": 0.07, "segregation_energy_eV": -2.62}, "change_in_work_of_separation_eV_per_guest": {"r²SCAN": -1.31, "PBEsol": -1.09, "RPBE": -1.22}, "at_this_coverage": {"r²SCAN": {"J_m2": -0.19, "percent_of_the_clean_work": -8.2}}, "agreement": "The methods agree on the sign. In r²SCAN, PBEsol and RPBE it lowers the work of this parting, which isn't the easiest. They span 0.22 eV, or 17% of the largest."}}, "structure": {"about": "The lowest form at the boundary, relaxed in r²SCAN, in Å, from the guest outwards. The boundary is normal to z.", "cell": [[12.26, 0.0, 0.0], [0.0, 9.138, 0.0], [0.0, 0.0, 26.415]], "atoms": "S 0.00 0.00 0.00; Al -2.02 -1.16 -0.99; Al 2.03 -1.16 -0.99; Al -1.98 1.65 -0.04; Al 1.99 1.65 -0.05; Al -2.17 -0.42 1.59; Al 2.18 -0.42 1.59; Sc 0.00 1.73 2.17; Sc 0.00 -2.74 0.44; Al 0.00 -2.06 -2.59; Al 0.00 -1.17 3.30; Al 0.00 3.46 -0.68; Al -1.99 -0.21 -3.48; Al 2.00 -0.21 -3.48; Al -1.98 2.47 -2.57; Al 1.99 2.47 -2.57; Al -2.03 -2.89 2.57; Al 2.04 -2.89 2.57; Sc -4.10 0.68 -1.66; Sc 4.10 0.68 -1.66; Al 0.00 1.56 -4.34; Al -2.00 -3.87 -1.56; Al 2.01 -3.88 -1.56; Al -2.03 0.65 4.19; Al 2.05 0.65 4.18; Al 1.99 4.13 1.10; Al -1.99 4.13 1.10; Sc -4.05 -2.78 0.43; Sc 4.06 -2.79 0.43; Sc -4.06 1.80 2.17; Sc 4.07 1.81 2.17; Al -4.09 -2.08 -2.52; Al 4.10 -2.08 -2.52; Al -2.03 3.32 3.56; Al 2.04 3.32 3.56; Al -4.07 3.43 -0.61; Al 4.07 3.43 -0.61; Al -4.11 -1.15 3.27; Al 4.12 -1.15 3.27; Sc 0.01 -1.16 -5.33; Sc 0.00 4.32 -3.48; Al -2.03 -2.98 -4.35; Al 2.04 -2.98 -4.35; Al 0.00 2.44 5.14; Sc 0.00 -3.92 4.29; Al -2.03 -2.09 5.20; Al 2.04 -2.09 5.20; Sc 0.00 -0.28 6.09; Al -4.07 1.59 -4.39; Al 4.08 1.59 -4.39; Al -6.13 -1.24 -0.94; Al -6.12 -0.40 1.52; Al -6.13 1.71 0.06; Al -2.03 0.67 -6.24; Al 2.04 0.67 -6.24; Al -2.03 3.41 -5.29; Al 2.04 3.41 -5.29; Sc -4.09 -1.16 -5.29; Sc 4.09 -1.16 -5.29; Sc -4.06 4.32 -3.42; Sc 4.07 4.32 -3.42; Al -4.08 2.45 5.14; Al 4.09 2.46 5.14; Al -6.13 -0.23 -3.50; Sc -4.08 -3.91 4.28; Sc 4.09 -3.91 4.28; Al -6.13 2.52 -2.57; Al -6.12 -2.87 2.56; Sc -4.08 -0.27 6.07; Sc 4.09 -0.27 6.07; Al 0.00 -3.91 -6.21; Al -6.13 -3.90 -1.55; Al -2.04 1.57 6.97; Al 2.05 1.57 6.97; Al -6.12 0.67 4.18; Al -6.13 4.17 1.09; Sc 0.01 2.51 -7.16; Al 0.00 -3.01 7.03; Al -2.05 -2.09 -7.09; Al 2.06 -2.09 -7.09; Al -2.04 4.32 6.12; Al 2.05 4.32 6.12; Al -6.13 3.33 3.56; Al -6.13 -2.99 -4.33; Al 0.00 -0.22 -8.07; Al -2.04 -1.18 7.92; Al 2.05 -1.18 7.92; Al -6.12 -2.08 5.20; Al -4.09 -3.90 -6.19; Al 4.09 -3.90 -6.19; Sc -4.07 2.51 -7.14; Sc 4.08 2.51 -7.14; Sc 0.00 3.39 7.92; Al -4.08 -3.00 7.02; Al 4.09 -3.00 7.02; Al -6.12 0.68 -6.24; Al -6.13 3.41 -5.28; Al 0.01 0.65 8.82; Al -4.08 -0.22 -8.07; Al 4.09 -0.22 -8.06; Al -2.04 4.32 -8.02; Al 2.05 4.32 -8.01; Al -2.04 1.58 -9.03; Al 2.05 1.58 -9.03; Al -6.12 1.57 6.96; Sc 0.01 -2.99 -8.93; Sc -4.08 3.40 7.91; Sc 4.09 3.40 7.91; Al -6.13 -2.09 -7.08; Al -6.12 4.32 6.12; Al -4.08 0.66 8.82; Al 4.09 0.66 8.82; Al -2.04 -3.91 8.88; Al 2.05 -3.91 8.88; Al -2.04 -1.09 -9.64; Al 2.05 -1.09 -9.64; Sc 0.00 -2.07 9.78; Al -6.13 -1.17 7.92; Al -2.04 2.47 9.71; Al 2.05 2.47 9.71; Sc -4.09 -2.99 -8.93; Sc 4.10 -2.99 -8.92; Al 0.01 3.38 -9.96; Sc -4.08 -2.07 9.78; Sc 4.09 -2.07 9.78; Al -2.04 -0.26 10.64; Al 2.05 -0.26 10.64; Al -6.13 4.32 -8.00; Al -6.12 1.58 -9.03; Sc 0.01 0.46 -11.02; Al -4.08 3.38 -9.96; Al 4.09 3.38 -9.96; Al -6.12 -3.91 8.87; Al -6.12 -1.10 -9.64; Al 0.00 4.33 10.70; Al -2.04 -4.01 -10.63; Al 2.05 -4.01 -10.63; Sc 0.01 1.57 11.55; Al -6.13 2.47 9.71; Sc -4.08 0.46 -11.02; Sc 4.09 0.46 -11.02; Al -2.04 2.65 -11.68; Al 2.05 2.65 -11.68; Al -2.04 -3.00 11.66; Al 2.05 -3.00 11.66; Al -4.08 4.34 10.69; Al 4.09 4.34 10.69; Al -6.13 -0.26 10.64; Sc -4.08 1.57 11.55; Sc 4.09 1.57 11.55; Al -2.04 -1.92 -12.11; Al 2.05 -1.92 -12.11; Al 0.01 -1.19 12.59; Al -6.12 -4.01 -10.63; Al -2.04 3.47 12.27; Al 2.05 3.47 12.27; Al -4.08 -1.19 12.59; Al 4.09 -1.19 12.59; Al -2.04 0.56 -13.15; Al 2.05 0.56 -13.15; Sc 0.01 -4.11 -12.76; Al -6.12 2.65 -11.68; Al -6.13 -3.00 11.66; Al -6.12 -1.92 -12.11; Sc -4.08 -4.11 -12.76; Sc 4.09 -4.11 -12.76; Al -6.12 3.47 12.27; Al -6.12 0.56 -13.15"}, "run_times": ["relaxations with the learned potential PET-MAD, which propose the guest's sites, 3 runs (108 to 168 atoms): 122 to 261 s each on 16 vCPUs (AMD EPYC).", "r²SCAN relaxation, 13 runs (108 to 168 atoms): 29 to 294 s each on 8 vCPUs (AMD EPYC).", "r²SCAN single point, with a search for lower electronic states, in the DFT code, 2 runs (108 atoms): 216 to 242 s each on 8 vCPUs (AMD EPYC).", "PBEsol stresses of the perfect crystal, for its lattice, in the DFT code (4 atoms): 5 s on 16 vCPUs (AMD EPYC).", "PBEsol single point, with a search for lower electronic states, in the DFT code, 2 runs (108 atoms): 84 to 96 s each on 8 vCPUs (AMD EPYC).", "RPBE stresses of the perfect crystal, for its lattice, in the DFT code (4 atoms): 5 s on 16 vCPUs (AMD EPYC).", "RPBE single point, with a search for lower electronic states, in the DFT code, 2 runs (108 atoms): 90 to 97 s each on 8 vCPUs (AMD EPYC).", "r²SCAN single point, with a search for lower electronic states, in the DFT code, 4 runs (168 atoms): 22 to 30 s each on one H200.", "r²SCAN single point, with a search for lower electronic states, in the DFT code, 2 runs (168 atoms): 26 to 33 s each on one H100.", "PBEsol single point, with a search for lower electronic states, in the DFT code, 4 runs (168 atoms): 15 to 20 s each on one H200.", "RPBE single point, with a search for lower electronic states, in the DFT code, 2 runs (168 atoms): 21 s each on one H200.", "RPBE single point, with a search for lower electronic states, in the DFT code, 3 runs (168 atoms): 19 to 25 s each on one H100.", "r²SCAN relaxation, 4 runs (168 atoms): 10 to 18 s each on one H100.", "PBEsol single point, with a search for lower electronic states, in the DFT code (168 atoms): 21 s on one H100."]}